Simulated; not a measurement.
{"formula": "CsMnCl3", "space_group": "Pm-3m", "property": "band gap and magnetic moments under pressure", "method": {"name": "r²SCAN+U+rVV10 (U = 1.7 eV on Mn), from cells of slightly less and more volume with the shape and atoms relaxed, at 0 K", "program": "dft", "known_error": "In our tests of r²SCAN on nine mostly stiff crystals without moments, the gap's dE/d ln V was on average 1.0 eV from the measured one and its dE/dP 7 meV per GPa, though a soft crystal's error per GPa can be many times that, and those tests say nothing of a magnet's slopes."}, "notes": ["The remaining notes are on the crystal's structure and ground state.", "In our tests on five chlorides and bromides, the gap in r²SCAN with a U was up to 1.5 eV too narrow.", "r²SCAN+U+rVV10 can choose the wrong magnetic order, or give one to a crystal that really has none."], "structure": {"cell": {"a": 5.093}, "sites": [["Cs", "1a", 0, 0, 0], ["Mn", "1b", 0.5, 0.5, 0.5], ["Cl", "3c", 0, 0.5, 0.5]], "relaxed_in": "r²SCAN+U+rVV10 (U = 1.7 eV on Mn)", "starting_structure": "a calculated one from the Materials Cloud three-dimensional crystals database, as copied in the data set Massive Atomic Diversity"}, "values": {"gap_slope_with_pressure_meV_per_GPa": null, "gap_slope_with_log_volume_eV": null, "least_direct_gap_slope_with_log_volume_eV": -2.99, "log_moment_slope_with_log_volume": 0.11, "hydrostatic_bulk_modulus_GPa": 37.7}, "ground_state": {"method": "r²SCAN+U+rVV10", "program": "dft", "energy_above_hull_meV_per_atom": 0, "band_gap_eV": 4.6, "magnetic_order": "antiferromagnetic"}, "notes_on_the_results": {"notes": ["With 2% less and more volume (steps of 0.02 in ln V), and the shape and atoms relaxed, in the same magnetic order, the pressure changes by +0.79 and −0.72 GPa, which is a bulk modulus of 37.7 GPa.", "The r²SCAN+U+rVV10 gap changes by +50 meV when squeezed and by −62 meV when stretched. Those make no single slope, as the bottom of the conduction bands moves to another k-point when squeezed. The squeezed side alone gives a dE/d ln V of −2.50 eV and the stretched side −3.08, and neither counts as a result.", "The least direct gap changes by +57 meV when squeezed and by −62 meV when stretched, so its dE/d ln V is −2.99 eV and its dE/dP is 79.2 meV per GPa.", "The integral of the spin density's size, which is 0.96 μB per atom, changes by −0.23% when squeezed and by +0.22% when stretched, so d ln m/d ln V is 0.11."]}, "run_times": {"this_property": ["r²SCAN+U+rVV10 relaxation in a fixed cell, 3 runs (10 atoms, 5×5×5 k-mesh, spin-polarised, 1 step): 6 s each on 16 vCPUs (AMD EPYC), summing to 18 s.", "r²SCAN+U+rVV10 single point with band energies, 3 runs (10 atoms, 5×5×5 k-mesh, bands at 9 k-points, spin-polarised): 11 to 13 s each on 4 vCPUs (AMD EPYC), summing to 36 s.", "Together these used 7.2 vCPU-minutes."]}}